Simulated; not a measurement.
{"material": "amorphous Ta₀.₈Sc₀.₂O₁.₆₇N₀.₄₂ on Si", "family": "amorphous insulators on silicon, germanium and other cubic channels", "design": {"channel": "Si", "host": "Ta", "guest": "Sc", "share": 0.2, "nitrogen": 0.2}, "what": "one cell of amorphous Ta₀.₈Sc₀.₂O₁.₆₇N₀.₄₂", "formula": "Sc6Ta25N13O52", "method": "Quenched from the melt with the learned potential PET-MAD, which also gave the vibrations, and relaxed with its cell in r²SCAN (our DFT code). The gap with vibrations is from one snapshot, so its difference from the gap at rest is noisy. A gap is at Γ. It passes over one filled level for every 20 anions, and up to as many empty ones that are spread over fewer than ten atoms. The optical permittivity is from r²SCAN in VASP.", "check_against_measurements": {"summary": "This method failed its check, against internal photoemission from one group on 12 channels and photoemission from seven groups on silicon. Between channels, a change in the insulator's conduction edge over the channel's valence edge was 0.68 eV off (root mean square), where 0.5 was allowed and predicting no change gives 0.70. A change of insulator was 0.69 eV off for electrons, against 0.64, and 0.87 for holes, against 0.92. Without silica, both were about twice as far off as predicting no change. Against internal photoemission, the conduction edges of insulators other than silica lay 0.5 eV too low on silicon, on average, and 0.5 eV too high on germanium. Barriers for holes were 0.7 eV too high on average, and Al₂O₃'s and HfO₂'s on silicon 0.9 to 2.3 eV too high. Nine of the alloy channels weren't compared, SiGe among them. The channel's gap, which the barrier for electrons subtracts, is unchecked, as are the density, the permittivity and the bonds.", "properties": {}}, "caveats": ["By our own rule, a cell is partly crystallised if its cations' strongest Bragg peak is over half a perfect crystal's. Glassy ones have 0.15 to 0.4 of it, and some lie between.", "The hybrid's gaps of these glasses can miss those of real films by about 2 eV either way. Silica's is 9.9 eV against a measured 8.9 (Afanas'ev and Stesmans, 2000)."], "quench_ps": 14.1, "partly_crystallised": false, "density_g_cm3": 7.135, "optical_permittivity_zz": 4.662, "gap_ev": {"r2scan": 2.946, "hse06": 3.778, "dielectric_dependent_pbe0": 4.247, "dielectric_dependent_pbe0_with_vibrations": 4.107}, "cations": {"Sc": {"anions_around": 5.833, "median_bond_angstrom": 2.175}, "Ta": {"anions_around": 5.92, "median_bond_angstrom": 1.996}}, "largest_force_left_ev_angstrom": 0.048, "structure_from_learned_potential": {"lattice_angstrom": [[11.098, 0.0, 0.0], [0.0, 11.098, 0.0], [0.0, 0.0, 11.098]], "sites_fractional": [["O", 0.7875, 0.9812, 0.4233], ["Ta", 0.6605, 0.2514, 0.197], ["O", 0.2442, 0.3538, 0.9865], ["O", 0.8133, 0.4756, 0.5809], ["Ta", 0.5035, 0.2026, 0.4989], ["O", 0.2325, 0.0488, 0.5997], ["O", 0.7827, 0.6442, 0.1354], ["Ta", 0.1046, 0.6638, 0.5504], ["O", 0.9251, 0.698, 0.5323], ["O", 0.0254, 0.4639, 0.7683], ["N", 0.2404, 0.5395, 0.5793], ["O", 0.4839, 0.5639, 0.9794], ["O", 0.7344, 0.7597, 0.3639], ["O", 0.7084, 0.4745, 0.9673], ["Ta", 0.6831, 0.8685, 0.5171], ["Ta", 0.0771, 0.7308, 0.9975], ["O", 0.1446, 0.8678, 0.1085], ["O", 0.5204, 0.8895, 0.5293], ["Ta", 0.7796, 0.6166, 0.4466], ["O", 0.0063, 0.8983, 0.3255], ["N", 0.0143, 0.9848, 0.6805], ["O", 0.8234, 0.9522, 0.168], ["Ta", 0.1555, 0.831, 0.2777], ["Ta", 0.6568, 0.5458, 0.6632], ["Ta", 0.0649, 0.1352, 0.592], ["N", 0.3879, 0.9126, 0.0897], ["O", 0.1517, 0.5865, 0.9662], ["O", 0.2189, 0.8114, 0.5702], ["N", 0.2285, 0.9901, 0.3226], ["N", 0.1114, 0.3134, 0.5694], ["O", 0.6395, 0.4252, 0.1958], ["O", 0.9474, 0.4575, 0.0629], ["Ta", 0.6301, 0.5812, 0.0891], ["Sc", 0.7107, 0.8174, 0.1883], ["O", 0.2721, 0.1371, 0.1394], ["Ta", 0.6832, 0.3169, 0.8827], ["O", 0.303, 0.6577, 0.1145], ["O", 0.1379, 0.8527, 0.891], ["Ta", 0.3929, 0.2538, 0.0506], ["O", 0.5899, 0.7536, 0.067], ["O", 0.3238, 0.3137, 0.7383], ["O", 0.3429, 0.138, 0.9208], ["O", 0.4533, 0.136, 0.6552], ["O", 0.7006, 0.1566, 0.8056], ["Ta", 0.15, 0.8927, 0.7128], ["O", 0.8534, 0.5165, 0.326], ["N", 0.5113, 0.1615, 0.1564], ["N", 0.6221, 0.5301, 0.4683], ["Ta", 0.4279, 0.0185, 0.229], ["Ta", 0.3719, 0.4736, 0.6675], ["Ta", 0.9562, 0.3853, 0.6325], ["N", 0.7637, 0.9297, 0.6643], ["O", 0.6079, 0.3992, 0.7406], ["Ta", 0.3253, 0.52, 0.0075], ["O", 0.4918, 0.5957, 0.6737], ["Sc", 0.3474, 0.9258, 0.4788], ["Ta", 0.4272, 0.7579, 0.1814], ["O", 0.0317, 0.5034, 0.5043], ["Ta", 0.312, 0.1353, 0.7482], ["O", 0.014, 0.1239, 0.1966], ["Ta", 0.8917, 0.0309, 0.2962], ["Sc", 0.879, 0.5179, 0.8999], ["O", 0.2281, 0.2692, 0.365], ["N", 0.7076, 0.7113, 0.5906], ["Ta", 0.97, 0.5346, 0.2049], ["Sc", 0.2584, 0.9761, 0.989], ["O", 0.726, 0.248, 0.0413], ["Sc", 0.8609, 0.7616, 0.7023], ["Ta", 0.5138, 0.4767, 0.3435], ["Ta", 0.1867, 0.4225, 0.4359], ["O", 0.0363, 0.1128, 0.4242], ["O", 0.0317, 0.69, 0.1685], ["N", 0.5318, 0.6165, 0.2391], ["O", 0.0588, 0.735, 0.7069], ["Ta", 0.7701, 0.1031, 0.6639], ["O", 0.3091, 0.5132, 0.8275], ["N", 0.433, 0.0863, 0.4017], ["Ta", 0.1599, 0.1395, 0.2793], ["N", 0.342, 0.8051, 0.3215], ["N", 0.9053, 0.2115, 0.6313], ["O", 0.1297, 0.6919, 0.3858], ["O", 0.4319, 0.3594, 0.5455], ["Sc", 0.1715, 0.3642, 0.8247], ["O", 0.2937, 0.9636, 0.7979], ["O", 0.5125, 0.3023, 0.9427], ["O", 0.391, 0.4075, 0.1334], ["O", 0.5603, 0.9106, 0.2515], ["O", 0.7708, 0.6112, 0.7784], ["O", 0.1424, 0.1847, 0.7723], ["O", 0.3449, 0.4825, 0.3708], ["O", 0.8343, 0.3612, 0.8108], ["O", 0.7838, 0.1792, 0.2821], ["O", 0.5615, 0.2994, 0.356], ["O", 0.6631, 0.155, 0.545], ["O", 0.9327, 0.7071, 0.9212], ["O", 0.0972, 0.4561, 0.2838]]}, "structure_after_r2scan": {"lattice_angstrom": [[10.918, 0.223, -0.023], [0.223, 11.186, -0.027], [-0.023, -0.027, 11.071]], "sites_fractional": [["O", 0.7934, 0.9729, 0.4254], ["Ta", 0.6651, 0.2466, 0.1922], ["O", 0.2428, 0.3602, 0.9898], ["O", 0.8102, 0.4828, 0.5857], ["Ta", 0.5144, 0.1964, 0.5008], ["O", 0.2224, 0.0488, 0.6004], ["O", 0.7935, 0.633, 0.135], ["Ta", 0.1026, 0.6692, 0.5534], ["O", 0.9189, 0.6967, 0.5369], ["O", 0.0276, 0.476, 0.7712], ["N", 0.2372, 0.5397, 0.5816], ["O", 0.4865, 0.5602, 0.9806], ["O", 0.7374, 0.7526, 0.3662], ["O", 0.7158, 0.4646, 0.9706], ["Ta", 0.6819, 0.8659, 0.5181], ["Ta", 0.0655, 0.7477, 0.9937], ["O", 0.1411, 0.8698, 0.1076], ["O", 0.5168, 0.8921, 0.5308], ["Ta", 0.7835, 0.6085, 0.4484], ["O", 0.0171, 0.8959, 0.3381], ["N", 0.9908, 0.0099, 0.6752], ["O", 0.8309, 0.939, 0.1708], ["Ta", 0.1605, 0.8239, 0.2764], ["Ta", 0.6455, 0.5526, 0.6627], ["Ta", 0.0626, 0.1541, 0.5799], ["N", 0.3844, 0.909, 0.096], ["O", 0.1609, 0.6146, 0.961], ["O", 0.2066, 0.8202, 0.5719], ["N", 0.2339, 0.9894, 0.3174], ["N", 0.1161, 0.3191, 0.5713], ["O", 0.643, 0.4197, 0.1955], ["O", 0.964, 0.46, 0.0548], ["Ta", 0.6317, 0.5744, 0.0892], ["Sc", 0.717, 0.8093, 0.1907], ["O", 0.2778, 0.14, 0.1375], ["Ta", 0.693, 0.3138, 0.8775], ["O", 0.3084, 0.6555, 0.1256], ["O", 0.1085, 0.8784, 0.8905], ["Ta", 0.3965, 0.2531, 0.0463], ["O", 0.595, 0.7455, 0.0702], ["O", 0.3241, 0.3085, 0.7395], ["O", 0.3444, 0.1351, 0.9198], ["O", 0.4467, 0.1279, 0.6476], ["O", 0.7327, 0.1547, 0.8049], ["Ta", 0.1302, 0.9081, 0.7115], ["O", 0.8537, 0.5114, 0.3248], ["N", 0.5173, 0.1578, 0.1525], ["N", 0.6205, 0.5272, 0.4702], ["Ta", 0.4324, 0.0218, 0.2286], ["Ta", 0.3705, 0.4673, 0.6692], ["Ta", 0.954, 0.3933, 0.6369], ["N", 0.7587, 0.9189, 0.668], ["O", 0.6086, 0.4006, 0.7436], ["Ta", 0.325, 0.5228, 0.0089], ["O", 0.4779, 0.5973, 0.6778], ["Sc", 0.3427, 0.9298, 0.4798], ["Ta", 0.4308, 0.7569, 0.1885], ["O", 0.0281, 0.5068, 0.5055], ["Ta", 0.3083, 0.1328, 0.748], ["O", 0.0163, 0.1077, 0.1872], ["Ta", 0.8948, 0.024, 0.2975], ["Sc", 0.88, 0.5205, 0.8986], ["O", 0.2163, 0.2719, 0.3592], ["N", 0.6972, 0.7087, 0.5922], ["Ta", 0.9626, 0.5441, 0.1948], ["Sc", 0.2535, 0.9794, 0.9915], ["O", 0.735, 0.2425, 0.0388], ["Sc", 0.8465, 0.7539, 0.7127], ["Ta", 0.5167, 0.47, 0.3443], ["Ta", 0.1832, 0.4273, 0.4293], ["O", 0.0312, 0.1204, 0.4138], ["O", 0.0305, 0.6965, 0.1661], ["N", 0.5378, 0.6104, 0.2409], ["O", 0.049, 0.7516, 0.7072], ["Ta", 0.7991, 0.0874, 0.6654], ["O", 0.3095, 0.5074, 0.8304], ["N", 0.4373, 0.0875, 0.3975], ["Ta", 0.1583, 0.1372, 0.2734], ["N", 0.3428, 0.7995, 0.33], ["N", 0.9014, 0.2278, 0.6175], ["O", 0.1318, 0.6888, 0.3884], ["O", 0.4372, 0.3538, 0.5477], ["Sc", 0.1703, 0.3651, 0.8265], ["O", 0.2815, 0.9633, 0.7991], ["O", 0.5196, 0.2932, 0.9391], ["O", 0.397, 0.4053, 0.1314], ["O", 0.5636, 0.9034, 0.2533], ["O", 0.7561, 0.6095, 0.7857], ["O", 0.1378, 0.1905, 0.7721], ["O", 0.344, 0.4787, 0.3706], ["O", 0.845, 0.3642, 0.8055], ["O", 0.7875, 0.1713, 0.2823], ["O", 0.5677, 0.2944, 0.3568], ["O", 0.6726, 0.1414, 0.5532], ["O", 0.9204, 0.7122, 0.9171], ["O", 0.095, 0.4687, 0.2804]]}, "run_times": ["r²SCAN and HSE06 on the channel's crystal in our DFT code (8 atoms): 26 s on 16 vCPUs (Intel Xeon).", "melt, quench and vibrations of the glass with PET-MAD, 6 runs (96 atoms): 1,120 to 2,317 s each on 4 vCPUs (AMD EPYC, Intel Xeon).", "r²SCAN relaxation of the glass in our DFT code, 6 runs (96 atoms): 196 to 384 s each on 16 vCPUs (AMD EPYC, Intel Xeon).", "levels of the glass in our DFT code, once with HSE06 and twice with dielectric-dependent PBE0, 6 runs (96 atoms): 262 to 320 s each on 16 vCPUs (AMD EPYC, Intel Xeon).", "melt and quench of the insulator on the channel with PET-MAD, 10 runs (214 atoms): 662 to 1,153 s each on 16 vCPUs (AMD EPYC, Intel Xeon).", "r²SCAN relaxation of the stack in our DFT code, 10 runs (214 atoms): 136 to 565 s each on 16 vCPUs (AMD EPYC, Intel Xeon)."]}